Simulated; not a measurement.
{"formula": "CaTi(SO4)3", "space_group": "R3c", "property": "effective masses", "method": {"name": "r²SCAN without spin–orbit coupling or phonons, as the bare bands' conductivity masses, averaged over each edge's carriers at 300 K", "program": "The DFT code and BoltzTraP2 26.3.1"}, "notes": ["A carrier's mass is the harmonic mean over directions.", "The distance to the next band is the least at one k-point, among the states within 0.1 eV of the edge.", "The remaining notes are on the crystal's structure and ground state.", "The gap in r²SCAN is typically 20 to 30% too narrow, by our tests."], "caution": "Some of these results are doubtful; see the notes after them.", "values": {"electron_mass_mₑ": 7.6, "electron_masses_by_direction_mₑ": {"in the ab plane": 8.1, "along c": 6.8}, "electron_density_of_states_mass_mₑ": 12, "effective_density_of_conduction_states_at_300_K_per_cm3": 1.1e+21, "conduction_bottom_at": "Γ", "distance_to_the_next_conduction_band_eV": 0.0, "hole_mass_mₑ": 11, "hole_masses_by_direction_mₑ": {"in the ab plane": 21, "along c": 5.9}, "hole_density_of_states_mass_mₑ": 13, "effective_density_of_valence_states_at_300_K_per_cm3": 1.1e+21, "valence_top_at": "Γ", "distance_to_the_next_valence_band_eV": 0.0}, "structure": {"cell": {"a": 8.645, "c": 23.01}, "sites": [["Ca", "6a", 0, 0, -0.0001], ["Ti", "6a", 0, 0, 0.2135], ["S", "18b", 0.0842, 0.3671, 0.282], ["O", "18b", 0.0292, 0.207, 0.5674], ["O", "18b", 0.0299, 0.2696, 0.9712], ["O", "18b", 0.1026, 0.21, 0.2629], ["O", "18b", 0.2201, 0.4518, 0.3302]], "relaxed_in": "r²SCAN", "starting_structure": "a calculated one from the Materials Project"}, "ground_state": {"method": "r²SCAN", "program": "dft", "energy_above_hull_meV_per_atom": 0, "magnetic_order": "none"}, "notes_on_the_results": {"notes": ["Two bands meet at the conduction bottom.", "Two bands meet at the valence top."], "on_the_method": {"known_error": "We have no test on bands as narrow as its electrons' and holes', whose masses depend strongly on the functional, and whose real carriers often hop as small polarons."}}, "run_times": {"this_property": ["r²SCAN single point with band energies, 5 runs (34 atoms, 25 k-points): from 17 s (bands at 19 k-points) to 2.1 min (bands at 320 k-points) on 16 vCPUs (AMD EPYC), summing to 6.2 min.", "BoltzTraP2, band interpolation and Boltzmann transport (34 atoms, 16 bands, 184 irreducible k-points): 6 s on 4 vCPUs (Intel Xeon).", "Together these used 99 vCPU-minutes."]}}